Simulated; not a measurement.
{"formula": "Mn2Ti3O8", "space_group": "C2/m", "property": "altermagnetism and spin splitting", "method": {"name": "r²SCAN+U (U = 1.7 eV on Mn and 1.4 eV on Ti)", "program": "dft", "known_error": "Its classing of a given order agreed with a second analysis for all 137 antiferromagnets in our tests, so it is as sure as the calculated order and structure."}, "notes": ["These values belong to the calculated collinear order, which may well not be the real one, and another order would have others.", "The remaining notes are on the crystal's structure and ground state.", "In our tests on oxides of divalent Mn or Ni, the gap in r²SCAN with a U was mostly too narrow, by up to 1.8 eV.", "r²SCAN+U can choose the wrong magnetic order, or give one to a crystal that really has none."], "structure": {"cell": {"a": 10.562, "b": 5.985, "c": 5.001, "beta": 111.04}, "sites": [["Mn", "4i", 0.2795, 0, 0.845], ["Ti", "2a", 0, 0, 0], ["Ti", "4h", 0, 0.2661, 0.5], ["O", "4i", 0.1042, 0, 0.413], ["O", "4i", 0.3953, 0, 0.5705], ["O", "8j", 0.1116, 0.2245, 0.9016]], "relaxed_in": "r²SCAN+U (U = 1.7 eV on Mn and 1.4 eV on Ti)", "starting_structure": "a calculated one from the Alexandria database"}, "values": {"is_altermagnet": false, "largest_spin_moment_within_a_sphere_μB": 4.22}, "ground_state": {"method": "r²SCAN+U", "program": "dft", "energy_above_hull_meV_per_atom": 35, "magnetic_order": "antiferromagnetic"}, "notes_on_the_results": {"notes": ["In the calculated order, spins are parallel out to 4.35 Å, and opposed in all of the Mn–Mn pairs at 4.44 Å and in all at 5.00 Å. The real crystal's pattern can be another.", "It isn't an altermagnet, since a translation takes one spin's atoms to the other's, which makes the two spins' bands the same at every k-point. None of the orders that were searched is one."]}}